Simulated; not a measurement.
{"what": "The passage of one N atom through monolayer h-BN with a four-atom hole (one B and its three neighbours).", "series": ["Non-metal atoms through monolayer h-BN with a four-atom hole (one B and its three neighbours) (the atom changes)", "N atoms through openings in monolayer h-BN (the opening changes)"], "method": "Plane-wave PAW DFT in VASP 6.6.1, with Gaussian smearing of 0.01 eV, and a correction of the energy for the cell's dipole. Structures, and every value that names no other method, are from r²SCAN+rVV10 on Γ alone, at its own lattice constant. Structures, paths and vibrations are on quicker settings (450 eV, coarser grids and softer datasets), and the values under energies are single points at 500 eV. At each minimum and top the next lower total moment was tried too. So was the next higher, if the free guest and the empty sheet have that much, if moments were opposed, or if the gap for turning a spin was under 1.2 eV. Where a low-lying state had two or more unpaired electrons on separate atoms, one start with those opposed was tried as well. The values of HSE06+D3(BJ), rev-vdW-DF2, RPBE+D3(0) are single points at those structures, from r²SCAN+rVV10's lowest spin state and any of another total within 0.4 eV, and not their own minima or saddles. D3 is added by the library dftd3, with no three-body term. The periodic cell is neutral, with one guest, and the sheet free-standing, with no substrate or field. Spin is collinear, with no spin–orbit coupling. Energies are static, with no zero-point or thermal terms, except where they say so.", "search": "The learned potential PET-MAD-S 1.6 proposed the structures: it dropped the atom on up to ten spots of each face (or of one, where they're alike) and put it at 16 random places in the sheet, all within 3.1 Å of the defect's middle. The minima and tops given here were then relaxed in r²SCAN+rVV10, with every atom free and the cell fixed, by our own optimiser. A hop's images were roughly relaxed across it, each with a spring to its proposed place, and its saddle was then converged with no spring. A saddle's order was tested only in the guest's own vibrations. The atom was also dropped into the widest channel in r²SCAN+rVV10 itself, and straight over the potential's best landing if that lay within the sheet and no other drop had reached it. The potential disfavours an unbonded atom, so DFT also tried it in the widest straight channel, which promised no lower way. The path is the lowest over all those hops, which may be joined through copies by symmetry. Hops that looked far lower than the highest weren't climbed. No path was tried on which the atom stays behind in place of one of the sheet's, or carries one away, so a lower route may exist.", "lab_check": "This kind missed its only measured barrier: r²SCAN+rVV10 gives 4.2 eV for H through flat graphene, four times the 1.0 eV that one lab infers for it (Sun et al., arXiv:1912.09220), perhaps of another process. H's binding to graphene is within 3% of a value inferred from its lifetime on graphite, and Si's bond in graphene's vacancy within 4% of its imaged length. Six of seven observed sites or moments are right. The exception is H on h-BN, which is seen on B in a thin film, and here rests unbonded. Nothing is checked for the chalcogenides, or for a barrier at a defect.", "known_errors": "The search can miss a lower path or minimum. Two random cases that were searched again, harder and from another seed, gave the same within 1 meV, which is too few to say how often. The cell's size is still untested for atoms. The other functionals are at the main one's lattice constant, so part of their spread is strain. In graphene and h-BN, RPBE gains about 0.8 eV for each Å by which the sheet's bonds lengthen in all, which can be most of a low barrier, and rev-vdW-DF2 a third of that. ", "definitions": "A minimum counts if the guest has pulled none of the sheet's atoms from its place and lies within 3.9 Å of the defect's axis, or else only where no other was found. A landing is the lowest such one that an atom dropped from that side relaxed into, which can lie within the sheet, or any lower one on the paths at over 0.5 Å from the middle on that side, if the way from there has the same top. A barrier is the path's top over that landing, so it leaves out the energy to get away again afterwards. The binding energy is the free atom's and the empty sheet's, less that of the deepest minimum that counts, which needn't lie on the path. A height is over the sheet's middle plane, as that lies about the atom. ", "empty_sheet": {"cell": "B35N33", "lattice_constant_A": 2.498, "faces_are_alike": true, "widest_straight_channel_radius_to_the_nuclei_A": 2.34, "buckling_A": 0.0, "cell_moment_muB": 0, "gap_between_the_cells_levels_at_Γ_eV": {"r²SCAN+rVV10": 4.22, "HSE06+D3(BJ)": 4.97}, "about": "It was relaxed from the lowest form that an earlier search, in our DFT code, had found from starts near the plain cut. One whose atoms have hopped to other sites could be lower.", "largest_move_as_the_opening_relaxed_A": 0.27}, "free_atom_moment_muB": {"r²SCAN+rVV10": 3.0, "HSE06+D3(BJ)": 3.0, "rev-vdW-DF2": 3.0, "RPBE+D3(0)": 3.0}, "outcome": "In r²SCAN+rVV10 the top lies 6.5 eV under the free atom, so the barrier and any rate are only those of moving between two bound sites, and not of getting free. In r²SCAN+rVV10 the opening holds the atom 6.3 eV more tightly than the perfect sheet's face does, so getting away costs more than passing. The guest is one of the sheet's own elements, so it can fill an empty site, or change places with one of the sheet's atoms. Only its own passage was searched, and such an exchange may be far easier, so no rate is given.", "energies": {"barrier_from_above_eV": {"r²SCAN+rVV10": 0.01, "HSE06+D3(BJ)": 0.0, "rev-vdW-DF2": 0.03, "RPBE+D3(0)": 0.06}, "binding_energy_eV": {"r²SCAN+rVV10": 6.48, "HSE06+D3(BJ)": 6.52, "rev-vdW-DF2": 6.4, "RPBE+D3(0)": 6.03}, "top_over_the_free_atom_eV": {"r²SCAN+rVV10": -6.46, "HSE06+D3(BJ)": -6.53, "rev-vdW-DF2": -6.37, "RPBE+D3(0)": -5.97}, "deepest_minimum_over_half_a_molecule_of_N₂_eV": {"r²SCAN+rVV10": -1.7, "HSE06+D3(BJ)": -1.65, "rev-vdW-DF2": -1.29, "RPBE+D3(0)": -1.0}, "top_over_half_a_molecule_of_N₂_eV": {"r²SCAN+rVV10": -1.69, "HSE06+D3(BJ)": -1.66, "rev-vdW-DF2": -1.26, "RPBE+D3(0)": -0.94}, "deepest_minimum_over_an_adatom_on_the_perfect_sheet_eV": {"r²SCAN+rVV10": -6.3, "HSE06+D3(BJ)": -6.32, "rev-vdW-DF2": -5.89, "RPBE+D3(0)": -5.61}, "top_over_an_adatom_on_the_perfect_sheet_eV": {"r²SCAN+rVV10": -6.28, "HSE06+D3(BJ)": -6.33, "rev-vdW-DF2": -5.86, "RPBE+D3(0)": -5.55}}, "agreement": {"barrier_from_above": "The 4 functionals span 0.060 eV (600% of r²SCAN+rVV10's value), and agree on the sign.", "binding_energy": "The 4 functionals span 0.49 eV (8% of r²SCAN+rVV10's value), and agree on the sign.", "top_over_the_free_atom": "The 4 functionals span 0.56 eV (9% of r²SCAN+rVV10's value), and agree on the sign.", "note": "At the top the sheet's bonds are 0.07 Å shorter in all than at the landing. By a fit across our cases, that alone raises RPBE+D3(0)'s value by about 0.1 eV, as the sheet isn't at its own lattice constant, so the spread here isn't that of the fully relaxed methods."}, "the_guest's_vibrations_per_cm": {"about": "Harmonic, and negative where imaginary. The sheet is held still, so the top's lowest, which is taken as the one along the path, can be real. Those under about 100, or 200 for H, are within the noise.", "at_the_landing_from_above": [277, 626, 1073], "at_the_top": [143, 663, 1123]}, "what_zero_point_energy_would_add_to_the_barrier_eV": -0.01, "landing_from_above": {"height_A": 0.36, "nearest_neighbours_A": {"B": [1.41, 1.41]}, "moment_in_the_guest's_paw_sphere_muB": 0.64, "guest_bader_charge_e": -1.6, "largest_move_of_a_sheet_atom_A": 0.32, "sheet_bonds_opened": ["B–B from 2.00 to 2.53 Å"], "cell_moment_muB": {"r²SCAN+rVV10": 1.0, "HSE06+D3(BJ)": 1.0, "rev-vdW-DF2": 1.0, "RPBE+D3(0)": 1.0}, "gap_between_the_cells_levels_at_Γ_eV": {"r²SCAN+rVV10": 1.85, "HSE06+D3(BJ)": 2.8}}, "top_of_the_path": {"height_A": 0.0, "nearest_neighbours_A": {"B": [1.39, 1.39]}, "moment_in_the_guest's_paw_sphere_muB": 0.65, "guest_bader_charge_e": -1.61, "largest_move_of_a_sheet_atom_A": 0.28, "sheet_bonds_opened": ["B–B from 2.00 to 2.56 Å"], "cell_moment_muB": {"r²SCAN+rVV10": 1.0, "HSE06+D3(BJ)": 1.0, "rev-vdW-DF2": 1.0, "RPBE+D3(0)": 1.0}, "gap_between_the_cells_levels_at_Γ_eV": {"r²SCAN+rVV10": 1.74, "HSE06+D3(BJ)": 2.69}, "energy_of_deforming_the_sheet_alone_eV": 1.09}, "held_in_the_widest_channel": {"about": "In r²SCAN+rVV10 on the quicker settings, with the atom held at the height at which that is narrowest, and all else roughly relaxed on a spring. It needn't be a minimum or a saddle.", "over_the_free_atom_eV": 1.25}, "path": {"about": "From above to below, in r²SCAN+rVV10 on the quicker settings. Energies count from the landing from above, and the images' include the smearing's entropy. Images are only roughly relaxed, on springs, and can lie a few per cent over a saddle. Of two humps in a hop that mirror each other only one was climbed.", "steps": [{"minimum_eV": 0.0, "height_A": 0.36, "nearest_neighbours_A": {"B": [1.41, 1.41]}}, {"hop": "climbed", "top_eV": 0.02, "images_height_A": [0.36, 0.19, 0.0, -0.19, -0.36], "images_eV": [0.0, 0.01, 0.02, 0.01, 0.0], "images_cell_moment_muB": [1.0, 1.0, 1.0, 1.0, 1.0]}, {"minimum_eV": 0.0, "height_A": -0.36, "nearest_neighbours_A": {"B": [1.41, 1.41]}}], "crosses_this_far_from_the_axis_A": 1.5}, "structures": {"about": "Cartesian positions in Å, from r²SCAN+rVV10, of the guest and then of 24 of the sheet's atoms about its way.", "cell": [[14.99, 0.0, 0.0], [-7.495, 12.982, 0.0], [0.0, 0.0, 14.0]], "empty": ["B -1.00 2.12 0.00", "B -2.47 4.29 0.00", "N -1.22 3.57 0.00", "B 1.34 -1.93 0.00", "N 2.48 -2.84 0.00", "B 2.34 -0.20 0.00", "N 3.70 -0.73 0.00", "B 1.00 2.12 0.00", "N 2.26 1.31 0.00", "B 0.00 4.33 0.00", "N 1.22 3.57 0.00", "B 3.75 -2.17 0.00", "B 3.61 2.08 0.00", "B 2.47 4.29 0.00", "N 3.70 3.55 0.00", "N -3.70 -0.73 0.00", "B -3.75 -2.17 0.00", "N -2.48 -2.84 0.00", "B -2.34 -0.20 0.00", "B -3.61 2.08 0.00", "N -2.26 1.30 0.00", "N -3.70 3.55 0.00", "B -1.34 -1.93 0.00", "N 0.00 -2.61 0.00"], "landing_from_above": ["N 0.00 1.55 0.45", "B -1.26 2.10 0.17", "B -2.50 4.30 0.05", "N -1.26 3.57 0.11", "B 1.35 -1.91 0.01", "N 2.49 -2.83 0.00", "B 2.43 -0.18 0.00", "N 3.75 -0.75 -0.05", "B 1.26 2.10 0.17", "N 2.46 1.31 0.02", "B 0.00 4.28 0.11", "N 1.26 3.57 0.11", "B 3.78 -2.18 -0.03", "B 3.72 2.10 -0.02", "B 2.50 4.30 0.06", "N 3.74 3.56 0.01", "N -3.75 -0.75 -0.05", "B -3.78 -2.18 -0.03", "N -2.49 -2.83 0.00", "B -2.43 -0.18 0.00", "B -3.72 2.09 -0.02", "N -2.46 1.31 0.02", "N -3.74 3.56 0.01", "B -1.35 -1.91 0.01", "N 0.00 -2.58 0.01"], "top_of_the_path": ["N 0.00 1.54 0.00", "B -1.28 2.10 0.00", "B -2.50 4.30 0.00", "N -1.26 3.57 0.00", "B 1.35 -1.91 0.00", "N 2.49 -2.83 0.00", "B 2.44 -0.18 0.00", "N 3.76 -0.75 0.00", "B 1.28 2.10 0.00", "N 2.48 1.31 0.00", "B 0.00 4.28 0.00", "N 1.26 3.57 0.00", "B 3.78 -2.18 0.00", "B 3.73 2.10 0.00", "B 2.50 4.30 0.00", "N 3.75 3.56 0.00", "N -3.76 -0.75 0.00", "B -3.78 -2.18 0.00", "N -2.49 -2.83 0.00", "B -2.44 -0.18 0.00", "B -3.73 2.10 0.00", "N -2.48 1.31 0.00", "N -3.75 3.56 0.00", "B -1.35 -1.91 0.00", "N 0.00 -2.58 0.00"]}, "run_times": ["r²SCAN+rVV10 relaxations of the perfect sheet's unit in VASP, at eight lattice constants (2 atoms): 412 s on 8 vCPUs (AMD EPYC).", "r²SCAN+rVV10 relaxation in VASP, with any trials of other spin states, 6 runs (68 to 69 atoms): 303 to 4,809 s each on 16 vCPUs (AMD EPYC, Intel Xeon).", "a search for resting places and paths, by the learned potential PET-MAD-S 1.6 (69 atoms): 87 s on 8 vCPUs (Intel Xeon).", "r²SCAN+rVV10 relaxation of one image across its path, in VASP, 4 runs (69 atoms): 806 to 2,595 s each on 16 vCPUs (AMD EPYC, Intel Xeon).", "r²SCAN+rVV10 search for a saddle in VASP, with the guest's vibrations and any trials of other spin states there (69 atoms): 4,604 s on 16 vCPUs (AMD EPYC).", "single points in VASP, with any trials of other spin states, by r²SCAN+rVV10, rev-vdW-DF2, RPBE+D3(0), 3 runs (68 to 69 atoms): 422 to 1,270 s each on 16 vCPUs (AMD EPYC, Intel Xeon).", "single points in VASP, with any trials of other spin states, by r²SCAN+rVV10, HSE06+D3(BJ), 3 runs (68 to 69 atoms): 208 to 1,104 s each on 32 vCPUs (AMD EPYC).", "single points in VASP, with any trials of other spin states, by r²SCAN+rVV10 (68 atoms): 287 s on 16 vCPUs (AMD EPYC).", "the guest's vibrations by finite differences, in r²SCAN+rVV10, in VASP (69 atoms): 865 s on 16 vCPUs (AMD EPYC).", "single points in VASP, with any trials of other spin states, by r²SCAN+rVV10, rev-vdW-DF2, RPBE+D3(0), 2 runs (1 to 2 atoms): 128 to 479 s each on 8 vCPUs (AMD EPYC).", "single points in VASP, with any trials of other spin states, by r²SCAN+rVV10, HSE06+D3(BJ), 2 runs (1 to 2 atoms): 149 to 303 s each on 8 vCPUs (AMD EPYC).", "single points in VASP, with any trials of other spin states, by r²SCAN+rVV10 (1 atoms): 145 s on 8 vCPUs (AMD EPYC).", "r²SCAN+rVV10 relaxation in VASP, with any trials of other spin states (2 atoms): 235 s on 8 vCPUs (AMD EPYC)."]}